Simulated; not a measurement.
{"formula": "C14H13N3O8", "space_group": "P-1", "property": "band gap", "method": {"name": "HSE06, without phonons or spin–orbit coupling, but for the values that name the coupling", "program": "dft", "known_error": ""}, "notes": ["Coordinates of k are in the reciprocal axes of the conventional cell."], "structure": {"cell": {"a": 6.664, "b": 7.973, "c": 13.224, "alpha": 75.32, "beta": 89.46, "gamma": 78.51}, "sites": [["C", "2i", 0.023, 0.0067, 0.1681], ["C", "2i", 0.04, 0.4523, 0.33], ["C", "2i", 0.0459, 0.0615, 0.7337], ["C", "2i", 0.0398, 0.5446, 0.7682], ["C", "2i", 0.0532, 0.9455, 0.3574], ["C", "2i", 0.057, 0.5245, 0.1426], ["C", "2i", 0.1951, 0.0823, 0.1583], ["C", "2i", 0.219, 0.5178, 0.3356], ["C", "2i", 0.2229, 0.0217, 0.3492], ["C", "2i", 0.2354, 0.5893, 0.1487], ["C", "2i", 0.2679, 0.1489, 0.0556], ["C", "2i", 0.2955, 0.0907, 0.2509], ["C", "2i", 0.3175, 0.5864, 0.2464], ["C", "2i", 0.3232, 0.6542, 0.0474], ["H", "2i", -0.0055, 0.526, 0.0674], ["H", "2i", 0.0027, 0.1108, 0.567], ["H", "2i", 0.058, 0.9985, 0.9011], ["H", "2i", 0.1654, 0.669, 0.5889], ["H", "2i", 0.1849, 0.1409, 0.9868], ["H", "2i", 0.2024, 0.484, 0.4846], ["H", "2i", 0.2349, 0.623, 0.8416], ["H", "2i", 0.3041, 0.0262, 0.4187], ["H", "2i", 0.4022, 0.7708, 0.6388], ["H", "2i", 0.4549, 0.6348, 0.2564], ["H", "2i", 0.4638, 0.6833, 0.5487], ["H", "2i", 0.4386, 0.2631, 0.8878], ["H", "2i", 0.49, 0.2037, 0.1698], ["O", "2i", 0.0451, 0.6126, 0.58], ["O", "2i", 0.2103, 0.6115, 0.7706], ["O", "2i", 0.2447, 0.6473, 0.9645], ["O", "2i", 0.2779, 0.2112, 0.6397], ["O", "2i", 0.3016, 0.5094, 0.431], ["O", "2i", 0.3026, 0.1485, 0.8091], ["O", "2i", 0.3543, 0.765, 0.571], ["O", "2i", 0.4589, 0.1646, 0.2461], ["N", "2i", 0.2185, 0.1459, 0.7261], ["N", "2i", 0.4299, 0.2156, 0.0481], ["N", "2i", 0.4942, 0.7249, 0.046]], "relaxed_in": "r²SCAN+rVV10", "starting_structure": "a measured one from the Crystallography Open Database"}, "values": {"band_gap_eV": 2.43, "gap_type": "indirect, but nearly direct", "valence_top_at": "zone-boundary point k = (0, 0.5, 0)", "conduction_bottom_at": "zone-boundary point k = (0, 0, 0.5)", "least_direct_gap_eV": 2.45, "least_direct_gap_at": "zone-boundary point k = (0, 0.5, 0)", "band_gap_with_spin_orbit_eV": 2.43}, "ground_state": {"method": "r²SCAN+rVV10", "program": "dft", "energy_above_hull_meV_per_atom": 308, "band_gap_eV": 1.65, "magnetic_order": "none"}, "notes_on_the_results": {"notes": ["Spin–orbit coupling doesn't change the gap in r²SCAN on this structure, and so is taken not to change HSE06's.", "The remaining notes are on the crystal's structure and ground state.", "Its volume ends 5% smaller than in the measured structure from which it began. The calculation leaves out thermal and zero-point expansion."]}, "run_times": {"this_property": ["HSE06 single point with band energies (76 atoms, 18 k-points, bands at 7 k-points): 59 s on 32 vCPUs (Intel Xeon).", "r²SCAN single point, 2 runs (76 atoms): 6 s (18 k-points) and 55 s (72 k-points) on 16 vCPUs.", "r²SCAN single point with band energies, 3 runs (76 atoms, 18 k-points): from 18 s (bands at 15 k-points) to 40 s (bands at 39 k-points) on 16 vCPUs, summing to 77 s.", "r²SCAN+SOC single point with band energies (76 atoms, 18 k-points, with a search for the band edges over many further k-points): 22 s on 16 vCPUs (AMD EPYC).", "Together these used 74 vCPU-minutes.", "Of these, the runs added for a study of the band edges with spin–orbit coupling (methods run: r²SCAN, r²SCAN+SOC) used 43 vCPU-minutes.", "A calculation may also rest on runs that weren't added for it."]}}